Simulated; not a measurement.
{"property": "core-level binding energies and their shifts (XPS)", "surface": "bare Ru(0001)", "species": "HfBr4 (hafnium tetrabromide), adsorbed whole. Its Hf is bonded to 4 Ru of the surface; 2 of its Br are each bonded to 3 Ru of the surface; 2 of its Br are each bonded to 1 Ru of the surface.", "structure_from": "r²SCAN+rVV10 in our DFT code relaxed it, after a search with a learned potential. It's the lowest structure found in which the adsorbate stays whole, and its reactions, which may lead lower, weren't searched for. In that functional it lies at -3.73 eV from the clean slab and the free adsorbate.", "series": ["Core levels after adsorption of compounds of Hf on bare Ru(0001), changing the ligands", "Core levels after adsorption of the compounds MBr4 on bare Ru(0001), changing the central atom M", "Core levels after adsorption of HfBr4 on the close-packed faces of bare metals, changing the metal", "Core levels after adsorption of HfBr4 on the metals, nitrides and oxides that meet in selective deposition, changing the surface", "Core levels after adsorption of HfBr4 on Ru(0001), changing how the surface is ended"], "slab": "The slab was cut from the bulk crystal, with 4 atomic layers. The lowest 2 are held at the bulk's places. Here its cell has 64 Ru, Hf and 4 Br in all, on 1.01 nm², which makes 0.99 of the added species per nm².", "definition": "A binding energy is the energy that takes one electron out of that atom's core shell, with the other electrons relaxed and the nuclei held, as in the main line of an X-ray photoelectron spectrum (XPS). It counts from the Fermi level. For a shift from a gas, the clean face's work function is added. A shift is this line less the other, so that a positive one is a higher binding energy. Its initial-state part is the change in the depth of the shell's Kohn–Sham level without a hole, and its final-state part is the rest, which is negative where the hole is better screened. Satellites, multiplets and vibrations are left out.", "method": "Plane-wave PAW DFT in VASP 6.6.1, in r²SCAN, RPBE and PBEsol, all on that one structure, with a cutoff of 450 eV, real-space projectors, Gaussian smearing of 0.15 eV, a shifted 3×3 mesh, and the Coulomb kernel cut off across the vacuum. The PAW files are Ru, Hf_sv_GW and Br_GW. Each energy is the difference of two self-consistent total energies, with and without the hole (ΔSCF). The hole is spherical and has no spin, and the rest of the core is frozen. The runs have no spin. The electron goes to the Fermi level. Our own classical correction, for a charge and its mirror image with the calculated dipole, takes out the repulsion of the hole's periodic images. Charges are Bader's, from critic2, and count the hole's own. They're only a rough guide to a shift, since a hole makes its atom's basin swell, and the border between two atoms of one element moves easily. So a species' gain of Bader electrons overstates what the hole draws from the slab, most of all where its atom is bonded to the surface. A bond here is a distance within about 0.4 Å of the sum of two covalent radii.", "scale": "The calculation gives only differences, so each functional is made to match one measured line of each element, which no shift depends on: Hf 4f7/2 at 14.2 eV from the Fermi level in hafnium (as given by the X-Ray Data Booklet); Br 3d5/2 at 77.36 eV in HBr gas (as given by Beach, 1985); Ru 3d5/2 at 280 eV from the Fermi level in ruthenium (as given by the X-Ray Data Booklet).", "known_errors": "Our lab check was on faces of metals, clean and with atoms or small molecules. r²SCAN missed 19 measured shifts of the substrate's own top atoms by 0.07 eV on average, or 20% of their mean size (RPBE by 0.06 eV and PBEsol by 0.06 eV), and by 0.1 at most, and had the right sign in 15 of the 15 of 0.2 eV or more. It missed 34 binding energies by 0.20 eV on average, or 0.05% (RPBE by 0.26 eV and PBEsol by 0.27 eV), and by 0.7 at most. In a change of those from one species or surface to another it missed by 0.29 eV, or 23% of the changes' mean size. That met our own marks. It had no case like this one, with such a species on this sort of substrate, so these values' errors may be larger. A transition metal's own line in a compound is less sure: r²SCAN missed 6 measured shifts of Ti, Cr, Fe and Co between gases by 0.45 eV on average, or 18% (HSE06 by 0.30 eV). The scale of Hf is set in a metallic crystal, and carries over to other materials less well. On such scales r²SCAN's binding energies of gases were off from measurements by -0.1 to +0.1 eV for Sn, -1.2 to -0.3 eV for Ti, -1.1 to -0.3 eV for Cr, +0.3 to +0.4 eV for Fe and +0.2 to +0.9 eV for Co (at most 0.3%), and no other element was tested. A distance between such a line and another element's has that error too, and shifts between like compounds should be surer. On the molecules by which we chose the PAW files, r²SCAN's shifts differed on average from those of all-electron PySCF, whose whole core relaxes, by 0.04 eV for Hf (2%; 3 molecules; 0.25 eV in the final-state part alone), 0.08 eV for Br (3%; 4 molecules; 0.01 eV in the final-state part alone) and 0.34 eV for Ru (5%; 3 molecules; 0.07 eV in the final-state part alone). In tests on Al, Cu or Ru, a line moved by 0.02 eV on average and 0.07 at most with the holes twice as far apart, at the same coverage (6 holes, in PBEsol); by 0.01 eV on average and 0.02 at most with a finer k-mesh (6 holes, in PBEsol); by 0.04 eV on average and 0.14 at most with a cutoff of 600 eV and exact projectors (6 holes, in r²SCAN). At the top of a tall species the holes' distance moved one by 0.11 eV. No thicker slab of a metal was tested. No shift of a surface species from a free molecule was checked against measurements, and such a one also has the error of the face's vacuum level. The lines are for this coverage, and include the field of the species in the other cells. In three PBEsol tests outside metals, a quarter of the coverage moved a line by 0.14 to 0.37 eV, or 14 to 27% of the species' change to the vacuum level. A line also depends on its structure: bonds 0.02 Å shorter moved one molecule's Hf 4f by 0.22 eV.", "substrate": {"about": "Its own lines are of a hole in a supercell of 96 atoms of the bulk crystal, at the slab's calculated lattice. The scales' crystals have lattices of their own, so even a pure metal's line can differ a little from the one that sets its scale.", "binding_energy_eV": {"Ru 3d5/2": {"r²SCAN": 279.99, "RPBE": 280.0, "PBEsol": 279.99}}, "clean_face's_work_function_eV": {"r²SCAN": 5.05, "RPBE": 4.87, "PBEsol": 5.17}, "work_function_with_the_species_in_r²SCAN_eV": 4.32}, "lines": [{"line": "Hf 4f7/2", "atom": "Hf1", "which_is": "Hf in HfBr4, bonded to 4 Br, and to 4 Ru of the surface", "atoms_like_it_with_itself": 1, "bond_lengths_ang": {"Br": [2.61, 2.61, 2.82, 2.83], "surface Ru": [2.53, 2.54, 3.14, 3.16]}, "height_over_the_clean_face's_outermost_heavy_atom_ang": 2.1, "binding_energy_eV": {"r²SCAN": 15.31, "RPBE": 15.19, "PBEsol": 15.13}, "shifts": [{"from": "free HfBr4's Hf bonded to 4 Br", "eV": {"r²SCAN": -3.53, "RPBE": -3.42, "PBEsol": -3.19}, "initial-state_part_in_r²SCAN_eV": -0.66, "final-state_part_in_r²SCAN_eV": -2.87}], "in_r²SCAN": {"bader_charge_without_and_with_the_hole_e": [1.74, 1.39], "species'_gain_of_bader_electrons_with_the_hole": 1.19, "correction_for_the_hole's_images_already_included_eV": 0.0}}, {"line": "Br 3d5/2", "atom": "Br2", "which_is": "Br in HfBr4, bonded to Hf, and to 3 Ru of the surface", "atoms_like_it_with_itself": 2, "bond_lengths_ang": {"Hf": [2.83], "surface Ru": [2.66, 2.69, 2.8]}, "height_over_the_clean_face's_outermost_heavy_atom_ang": 2.2, "binding_energy_eV": {"r²SCAN": 69.7, "RPBE": 69.75, "PBEsol": 69.74}, "shifts": [{"from": "free HfBr4's Br bonded to Hf", "eV": {"r²SCAN": -1.43, "RPBE": -1.47, "PBEsol": -1.27}, "initial-state_part_in_r²SCAN_eV": 1.34, "final-state_part_in_r²SCAN_eV": -2.77}], "in_r²SCAN": {"bader_charge_without_and_with_the_hole_e": [-0.47, -0.02], "species'_gain_of_bader_electrons_with_the_hole": 0.67, "correction_for_the_hole's_images_already_included_eV": 0.0}}, {"line": "Br 3d5/2", "atom": "Br3", "which_is": "Br in HfBr4, bonded to Hf, and to Ru of the surface", "atoms_like_it_with_itself": 2, "bond_lengths_ang": {"Hf": [2.61], "surface Ru": [2.68]}, "height_over_the_clean_face's_outermost_heavy_atom_ang": 2.7, "binding_energy_eV": {"r²SCAN": 69.27, "RPBE": 69.31, "PBEsol": 69.28}, "shifts": [{"from": "free HfBr4's Br bonded to Hf", "eV": {"r²SCAN": -1.86, "RPBE": -1.91, "PBEsol": -1.73}, "initial-state_part_in_r²SCAN_eV": 0.55, "final-state_part_in_r²SCAN_eV": -2.41}], "in_r²SCAN": {"bader_charge_without_and_with_the_hole_e": [-0.56, -0.01], "species'_gain_of_bader_electrons_with_the_hole": 0.66, "range_of_the_like_atoms'_initial-state_shifts_from_this_one_eV": [0.0, 0.07], "correction_for_the_hole's_images_already_included_eV": -0.02}}, {"line": "Ru 3d5/2", "atom": "Ru4", "which_is": "surface Ru bonded to 9 Ru, and to Hf and Br of the species", "atoms_like_it_with_itself": 4, "bond_lengths_ang": {"Ru": "2.59 to 2.84", "species Hf": [2.54], "species Br": [2.66]}, "height_over_the_clean_face's_outermost_heavy_atom_ang": 0.0, "binding_energy_eV": {"r²SCAN": 279.67, "RPBE": 279.68, "PBEsol": 279.69}, "shifts": [{"from": "the substrate's own line", "eV": {"r²SCAN": -0.32, "RPBE": -0.31, "PBEsol": -0.3}, "initial-state_part_in_r²SCAN_eV": -0.36, "final-state_part_in_r²SCAN_eV": 0.04}], "in_r²SCAN": {"bader_charge_without_and_with_the_hole_e": [-0.17, -0.42], "range_of_the_like_atoms'_initial-state_shifts_from_this_one_eV": [-0.05, 0.14], "correction_for_the_hole's_images_already_included_eV": 0.0}}, {"line": "Ru 3d5/2", "atom": "Ru5", "which_is": "surface Ru bonded to 9 Ru, and to Br of the species", "atoms_like_it_with_itself": 4, "bond_lengths_ang": {"Ru": "2.56 to 2.75", "species Br": [2.79]}, "height_over_the_clean_face's_outermost_heavy_atom_ang": 0.0, "binding_energy_eV": {"r²SCAN": 279.61, "RPBE": 279.62, "PBEsol": 279.65}, "shifts": [{"from": "the substrate's own line", "eV": {"r²SCAN": -0.39, "RPBE": -0.37, "PBEsol": -0.35}, "initial-state_part_in_r²SCAN_eV": -0.32, "final-state_part_in_r²SCAN_eV": -0.07}], "in_r²SCAN": {"bader_charge_without_and_with_the_hole_e": [0.02, -0.25], "range_of_the_like_atoms'_initial-state_shifts_from_this_one_eV": [-0.01, 0.05], "correction_for_the_hole's_images_already_included_eV": 0.0}}], "agreement_of_the_functionals": {"shifts_whose_sign_they_agree_on": 5, "shifts_whose_sign_they_disagree_on": 0, "their_mean_span": "0.16 eV, or 10% of the shifts' mean size"}, "clean_face's_top_atoms'_binding_energies_in_r²SCAN_eV": ["Ru bonded to 9 Ru, 0.0 Å deep: 279.65", "Ru bonded to 12 Ru, 2.0 Å deep: 280.16"], "structure": {"about": "In Å, with z along the outward normal. The atoms with lines are numbered, and the rest of the species and the slab's nearest atoms follow.", "cell_ang": [[10.788, 0.0, 0.0], [-5.394, 9.343, 0.0], [0.0, 0.0, 20.0]], "atoms": ["Hf1 0.00 0.00 0.00", "Br2 1.97 -2.02 0.10", "Br3 2.00 1.57 0.60", "Ru4 0.75 -1.20 -2.11", "Ru5 -3.38 1.20 -2.12", "Br -1.95 2.03 0.12", "Br -1.97 -1.62 0.58", "Ru -0.68 1.26 -2.09", "Ru -4.71 1.95 -4.18", "Ru -3.34 -0.38 -4.16", "Ru 2.05 -0.36 -4.18", "Ru 0.69 -2.72 -4.23", "Ru -0.65 -0.37 -4.15", "Ru -2.01 1.97 -4.24", "Ru 2.03 -3.50 -2.15", "Ru -6.03 1.18 -2.14", "Ru -2.03 -1.20 -2.06", "Ru 2.06 1.23 -2.06", "Ru 3.43 -1.17 -2.13", "Ru -4.73 3.52 -2.15", "Ru -4.72 -1.16 -2.14", "Ru -2.00 3.52 -2.14", "Ru -0.67 -3.53 -2.15"]}, "run_times": ["the ground state of a slab in VASP, in PBEsol and then RPBE and then r²SCAN (69 atoms): 2,269 s on 16 vCPUs (AMD EPYC).", "a core hole of a slab in VASP, in PBEsol and then RPBE and then r²SCAN, 5 runs (69 atoms): 1,326 to 2,056 s each on 16 vCPUs (AMD EPYC, Intel Xeon)."]}